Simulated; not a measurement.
{"formula": "Ba2CuUO6", "space_group": "I4/m", "property": "effective masses", "method": {"name": "r²SCAN without spin–orbit coupling or phonons, as the bare bands' conductivity masses, averaged over each edge's carriers at 300 K", "program": "The DFT code and BoltzTraP2 26.3.1", "known_error": "We have no test on magnets or on bands as narrow as its electrons', whose masses depend strongly on the functional, and whose real carriers often hop as small polarons."}, "notes": ["A carrier's mass is the harmonic mean over directions.", "The distance to the next band is the least at one k-point, among the states within 0.1 eV of the edge.", "The moments are held in their order, which a real crystal may have lost at 300 K. Another order, even of nearly the same energy, can halve or double a heavy mass.", "Values are capped at 50 mₑ. A heavier mass is only rough, and the interpolation's noise can make it far too light.", "In reality an actinide's 5f bands are much changed by spin–orbit coupling and by correlation, which are left out, so the figures for any edge that is made of them are only a rough guide.", "The remaining notes are on the crystal's structure and ground state.", "With spin–orbit coupling a gap in r²SCAN is usually too narrow, so it needn't be nearer the real one than the gap without.", "r²SCAN can choose the wrong magnetic order, or give one to a crystal that really has none."], "caution": "Some of these results are doubtful; see the notes after them.", "values": {"electron_mass_mₑ": "over 50", "electron_masses_by_direction_mₑ": {"in the ab plane": "over 50", "along c": "over 50"}, "electron_density_of_states_mass_mₑ": 28, "effective_density_of_conduction_states_at_300_K_per_cm3": 3.7e+21, "distance_to_the_next_conduction_band_of_its_spin_eV": 0.03, "hole_mass_mₑ": 1.5, "hole_masses_by_direction_mₑ": {"in the ab plane": 0.97, "along c": "over 50"}, "hole_density_of_states_mass_mₑ": 4.3, "effective_density_of_valence_states_at_300_K_per_cm3": 2.2e+20, "distance_to_the_next_valence_band_of_its_spin_eV": 0.05}, "structure": {"cell": {"a": 5.753, "c": 8.983}, "sites": [["Ba", "4d", 0, 0.5, 0.25], ["Cu", "2a", 0, 0, 0], ["U", "2b", 0, 0, 0.5], ["O", "4e", 0, 0, 0.2745], ["O", "8h", 0.221, 0.2632, 0]], "relaxed_in": "r²SCAN", "starting_structure": "a calculated one from the Materials Project"}, "ground_state": {"method": "r²SCAN", "program": "dft", "energy_above_hull_meV_per_atom": 21, "magnetic_order": "antiferromagnetic"}, "notes_on_the_results": {"notes": ["Electrons: 50 mₑ in the ab plane and 1100 along c, with a harmonic mean of 74. Their density-of-states mass, with all bands and valleys, is 27.9 mₑ. At the edge's own wavevector, the next band of its spin lies 0.07 eV higher. Among the states within 0.1 eV of the edge, that vertical distance falls to about 0.03 eV.", "Holes: 0.97 mₑ in the ab plane and over 120 along c, with a harmonic mean of 1.45. Their density-of-states mass, with all bands and valleys, is 4.30 mₑ. At the edge's own wavevector, the next band of its spin lies 0.12 eV lower. Among the states within 0.1 eV of the edge, that vertical distance falls to about 0.05 eV.", "HSE06 puts a band edge in another valley, so the masses may differ from these.", "The gap of these bands, 1.28 eV, is well under HSE06's, 3.16, but HSE06 can overstate the gaps of such compounds, so either may be the nearer.", "The magnetic cell is twice as large as the crystal's primitive cell. That folds the bands, so the next band can be the same one, brought from another wavevector.", "The remaining notes are on the crystal's structure and ground state.", "Without a U, the gap in r²SCAN of a compound with moments on an open d shell can be several times too narrow."]}, "run_times": {"this_property": ["r²SCAN single point with band energies, 5 runs (20 atoms, 216 k-points, spin-polarised): from 63 s (bands at 57 k-points) to 1.9 min (bands at 293 k-points) on 16 vCPUs (AMD EPYC), summing to 7.5 min.", "BoltzTraP2, band interpolation and Boltzmann transport (20 atoms, 12 bands, 575 irreducible k-points): 8 s on 4 vCPUs (AMD EPYC).", "Together these used 2.0 vCPU-hours."]}}